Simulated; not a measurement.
{"formula": "YNi4B", "space_group": "P6/mmm", "property": "Bader charges", "method": {"name": "r²SCAN, with Bader's analysis of the density", "program": "our DFT code", "known_error": "In our tests on over 100 crystals, our DFT code's and VASP's mean charges of an element differed by 0.01 e in the median, and by about 0.3 e at most, in perchlorates, where our DFT code's match a calculation with all the electrons."}, "notes": ["Sites are numbered by element in the order of the structure's list, and are given only where an element's atoms differ by 0.05 e or more.", "A Bader charge is not an oxidation state: in a salt it's usually smaller, and in an alloy it also counts how the atoms share the space.", "Our own script averages the atoms' charges, and gives any maximum of the density on a bond between two like atoms of a non-metal or metalloid to those atoms.", "Electrons between the atoms, as in an electride, count as an atom's unless the density has a maximum there."], "structure": {"cell": {"a": 4.946, "c": 6.882}, "sites": [["Y", "1a", 0, 0, 0], ["Y", "1b", 0, 0, 0.5], ["Ni", "2c", "1/3", "2/3", 0], ["Ni", "6i", 0.5, 0, 0.2918], ["B", "2d", "1/3", "2/3", 0.5]], "relaxed_in": "r²SCAN", "starting_structure": "a calculated one from the Materials Project"}, "values": {"mean_charges_e": {"Y": 1.7, "Ni": -0.34, "B": -0.34}, "charges_of_unlike_sites_e": {"Ni1": -0.38, "Ni2": -0.33}, "mean_basin_volumes_Å3": {"Y": 13.9, "Ni": 12.8, "B": 7.8}}, "ground_state": {"method": "r²SCAN", "program": "our DFT code", "energy_above_hull_meV_per_atom": 0, "magnetic_order": "none"}, "run_times": {"this_property": ["Our DFT code, r²SCAN single point with Bader charges (12 atoms, 700 k-points): 28 s on 4 vCPUs (AMD EPYC)."]}}